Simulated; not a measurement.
{"material": "I4/mmm WSi₂(110) on P6₃/mmc MnAs(10-10)", "family": "joints between two conductors", "design": {"substrate": "MnAs", "film": "WSi2", "fit": 1}, "method": "One abrupt interface between two stoichiometric slabs in vacuum, at 0 K, with the film strained to the substrate. Indices are on the axes of each space group's standard setting. Each crystal was relaxed beforehand in r²SCAN+rVV10 in VASP. The learned potential PET-MAD ranked its faces and endings, and with D3 chose the arrangement, and but for magnetic metals and some other magnets set the film's thinning and inner displacements and each slab's far face, which DFT holds as they are. r²SCAN+rVV10 in our DFT code (PAW, 480 eV, dipole correction) relaxed up to 6 Å on each side of the interface, and the same atoms of each slab alone, for up to three pairs of endings. The values are those of the pair with the highest work of separation less the cost of its two cuts, which is the potential's less what the bare slabs gain in DFT.", "check_against_measurements": {"summary": "The works were compared with published values for 30 pairs. The 6 pairs of solid elements, whose values rest on estimated surface energies, were 0.27 J/m² off (root mean square), but the 24 of a metal on a carbide, nitride or boride, mostly measured as liquid drops and then raised by 28% (the median by which the solid metals' calculated surface energies exceed their liquids' measured surface tensions), were 1.3 J/m² too high on average, and their differences hardly beat predicting none (1.15 against 1.26 J/m²). The work functions of 41 faces, nearly all of elements, were 0.31 eV off, and 0.11 eV too low on average. Works between other compounds, and the distance, are unchecked. About a fifth of the library was added after this comparison: most of its magnets, ordered alloys and semimetals, every crystal of over 24 atoms, and those with Pr, Nd or a noble gas.", "properties": {"work of separation": {"bar": "missed, with an error in a change of 1.18 J/m², against a bar of 0.45 and 1.44 for predicting no change", "least_change_taken_as_resolved": "1.45 J/m²"}, "contact potential": {"bar": "missed, with an error in a change of 0.41 eV, against a bar of 0.30 and 0.82 for predicting no change", "least_change_taken_as_resolved": "0.45 eV"}}}, "warnings": ["r²SCAN often makes a magnetic metal's moments too large, as it may MnAs's.", "Nothing tests how far the two crystals would react in time, or whether this interface could be grown. Other faces, endings or oxygen contents can give very different values."], "substrate": {"formula": "MnAs", "space_group": "P6_3/mmc", "lattice_lengths_A": [3.736, 3.736, 5.686], "face": "(10-10)", "cells_in_the_ending": 1, "outer_planes_before_relaxing": "As, Mn₂ at 1.1 Å, As at 2.2 Å", "on_the_relaxed_bare_face": "each element's outermost atom lies at a depth of 0.0 Å for As and 1.1 Å for Mn", "bare_work_function_eV": 4.9}, "film": {"formula": "WSi2", "space_group": "I4/mmm", "lattice_lengths_A": [3.204, 3.204, 7.795], "face": "(110)", "cells_in_the_ending": 1, "outer_planes_before_relaxing": "WSi₂, WSi₂ at 2.3 Å", "on_the_relaxed_bare_face": "each element's outermost atom lies at a depth of 0.0 Å for Si and 0.1 Å for W", "note": "The lattice lengths are the unstrained crystal's, and the bare levels the strained film's.", "bare_work_function_eV": 4.28}, "fit": "5 cells of WSi₂(110) on 4 of MnAs(10-10), with [001] along [1-210], in 85.0 Å² and 154 atoms; the film is strained by +0.4% and −4.1% in the plane and +1.1% along its normal", "values": {"work_of_separation_J_per_m2": 1.85, "shortest_distance_across_A": 2.47, "contact_potential_eV": -0.62}, "standard_errors": {}, "definitions": {"work_of_separation_J_per_m2": "The energy to part the interface into two relaxed slabs, with the film still strained.", "shortest_distance_across_A": "The shortest distance between an atom of the substrate and one of the film.", "contact_potential_eV": "The film's work function less the substrate's, on the bare faces that join."}, "search": ["the learned potential PET-MAD, with D3's dispersion, relaxed 32 placings, and has a work of separation of 2.18 J/m² for this one", "MnAs ends, before relaxing and in one cell of its face, in As, Mn₂ at 1.1 Å, As at 2.2 Å", "WSi₂ ends, before relaxing and in one cell of its face, in WSi₂, WSi₂ at 2.3 Å", "the potential has no spin, and was given V in place of Mn", "in the search, magnetic MnAs kept its bulk's structure throughout"], "other_endings": [], "bonding": "shortest distance across 2.47 Å (Si–As, the film's atom first); contacts within 1.17 times their covalent radii and 0.7 Å of both atoms' shortest: Si–As 4.7 per nm² at 2.47–2.60 Å, Si–Mn 9.4 per nm² at 2.51–2.89 Å, W–As 4.7 per nm² at 2.54–2.66 Å, W–Mn 9.4 per nm² at 2.93–3.20 Å", "magnetism": ["bulk MnAs is ferromagnetic, with 3.8 µB on Mn and 3.6 µB for each formula unit, which came lowest from 6 collinear starts in VASP's r²SCAN before it was relaxed, by 61 meV for each magnetic atom; longer and non-collinear orders weren't tried, and the real crystal's may differ", "in our DFT code's spheres, which differ from VASP's, its magnetic atoms nearest the interface have 3.2 to 3.7 µB on Mn, against 3.8 µB on Mn at the bare face; inside the slab they have 3.7 µB on Mn", "with spins started as in the bulk, the joined cell has 114.5 µB, and its parts 118.7"], "moments_of_the_structures_atoms_bohr_magnetons": [-0.25, 3.87, 3.87, -0.16, -0.18, 3.68, 3.67, -0.17, -0.17, 3.64, 3.65, -0.17, -0.15, 3.47, 3.49, -0.08, -0.24, 3.87, 3.87, -0.16, -0.19, 3.68, 3.68, -0.18, -0.16, 3.61, 3.61, -0.18, -0.21, 3.67, 3.68, -0.11, -0.25, 3.87, 3.87, -0.16, -0.18, 3.68, 3.67, -0.17, -0.16, 3.7, 3.65, -0.17, -0.14, 3.33, 3.16, -0.08, -0.25, 3.87, 3.87, -0.16, -0.18, 3.67, 3.68, -0.18, -0.16, 3.67, 3.72, -0.18, -0.14, 3.24, 3.33, -0.11, 0.0, -0.0, -0.0, -0.0, -0.0, -0.0, -0.0, -0.0, 0.0, -0.0, -0.0, -0.0, 0.01, -0.0, 0.0, 0.02, -0.02, -0.02, -0.01, -0.0, -0.0, 0.0, 0.0, 0.0, -0.0, 0.0, 0.0, 0.0, -0.0, -0.0, 0.0, 0.0, 0.0, -0.07, -0.04, -0.0, 0.0, -0.0, -0.0, -0.0, -0.0, -0.0, -0.0, -0.0, -0.0, -0.0, -0.0, -0.0, 0.01, -0.0, 0.0, -0.04, -0.02, -0.01, -0.0, -0.0, -0.0, 0.0, 0.0, 0.0, -0.0, 0.0, 0.0, -0.0, -0.0, 0.0, -0.01, -0.0, 0.0, -0.07, -0.03, -0.04, -0.0, -0.0, -0.0, 0.0, 0.0, 0.0, -0.0, 0.0, 0.0, -0.0, -0.0, 0.0, -0.01, -0.0, 0.0, 0.01, -0.03, -0.05], "structure": {"cell_A": [[-7.472, 0.0, 0.0], [-3.736, -11.372, 0.0], [0.0, 0.0, 40.32]], "symbols": "As Mn Mn As As Mn Mn As As Mn Mn As As Mn Mn As As Mn Mn As As Mn Mn As As Mn Mn As As Mn Mn As As Mn Mn As As Mn Mn As As Mn Mn As As Mn Mn As As Mn Mn As As Mn Mn As As Mn Mn As As Mn Mn As W Si Si W Si Si W Si Si W Si Si W Si Si W Si Si W Si Si W Si Si W Si Si W Si Si W Si Si W Si Si W Si Si W Si Si W Si Si W Si Si W Si Si W Si Si W Si Si W Si Si W Si Si W Si Si W Si Si W Si Si W Si Si W Si Si W Si Si W Si Si W Si Si W Si Si", "substrate_atoms": 64, "positions_from_the_learned_potential_A": [[-7.47, -4.26, 7.45], [-5.6, -5.69, 8.53], [-5.6, -2.84, 8.53], [-3.74, -1.42, 9.61], [-5.6, -4.26, 10.69], [-7.47, -5.69, 11.77], [-7.47, -2.84, 11.77], [-5.6, -1.42, 12.85], [-7.47, -4.26, 13.92], [-5.6, -5.69, 15.0], [-5.6, -2.84, 15.0], [-3.74, -1.42, 16.08], [-5.6, -4.26, 17.16], [-7.47, -5.69, 18.24], [-7.47, -2.84, 18.24], [-5.6, -1.42, 19.32], [-3.74, -4.26, 7.45], [-9.34, -5.69, 8.53], [-1.87, -2.84, 8.53], [-7.47, -1.42, 9.61], [-1.87, -4.26, 10.69], [-3.74, -5.69, 11.77], [-3.74, -2.84, 11.77], [-1.87, -1.42, 12.85], [-3.74, -4.26, 13.92], [-9.34, -5.69, 15.0], [-1.87, -2.84, 15.0], [-7.47, -1.42, 16.08], [-1.87, -4.26, 17.16], [-3.74, -5.69, 18.24], [-3.74, -2.84, 18.24], [-1.87, -1.42, 19.32], [-7.47, -9.95, 7.45], [-1.87, 0.0, 8.53], [-5.6, -8.53, 8.53], [-3.74, -7.11, 9.61], [-5.6, -9.95, 10.69], [-3.74, 0.0, 11.77], [-7.47, -8.53, 11.77], [-5.6, -7.11, 12.85], [-7.47, -9.95, 13.92], [-1.87, 0.0, 15.0], [-5.6, -8.53, 15.0], [-3.74, -7.11, 16.08], [-5.6, -9.95, 17.16], [-3.74, 0.0, 18.24], [-7.47, -8.53, 18.24], [-5.6, -7.11, 19.32], [-3.74, -9.95, 7.45], [-5.6, 0.0, 8.53], [-9.34, -8.53, 8.53], [-7.47, -7.11, 9.61], [-9.34, -9.95, 10.69], [-7.47, 0.0, 11.77], [-3.74, -8.53, 11.77], [-9.34, -7.11, 12.85], [-3.74, -9.95, 13.92], [-5.6, 0.0, 15.0], [-9.34, -8.53, 15.0], [-7.47, -7.11, 16.08], [-9.34, -9.95, 17.16], [0.0, 0.0, 18.24], [-3.74, -8.53, 18.24], [-9.34, -7.11, 19.32], [-4.72, -6.17, 32.69], [-7.26, -6.17, 32.86], [-2.19, -6.17, 32.87], [-8.46, -6.17, 30.46], [-3.48, -6.17, 30.54], [-5.97, -6.17, 30.54], [-4.73, -6.17, 28.24], [-7.22, -6.17, 28.24], [-2.23, -6.17, 28.24], [-8.46, -6.18, 25.98], [-3.48, -6.17, 25.97], [-5.97, -6.17, 25.97], [-4.73, -6.16, 23.73], [-7.24, -6.15, 23.71], [-2.24, -6.16, 23.68], [-4.75, -8.37, 21.44], [-3.5, -6.1, 21.38], [-6.01, -6.04, 21.52], [-8.46, -3.89, 32.69], [-3.52, -3.9, 32.86], [-5.93, -3.89, 32.87], [-4.72, -3.89, 30.46], [-7.21, -3.89, 30.54], [-2.23, -3.89, 30.54], [-8.46, -3.9, 28.24], [-3.49, -3.9, 28.24], [-5.96, -3.9, 28.24], [-4.73, -3.89, 25.97], [-7.21, -3.89, 25.98], [-2.23, -3.9, 25.97], [-8.47, -3.89, 23.79], [-3.48, -3.89, 23.68], [-5.99, -3.89, 23.64], [-8.47, -6.17, 21.48], [-7.19, -4.08, 20.49], [-2.12, -3.88, 21.47], [-4.72, -1.62, 32.69], [-7.26, -1.62, 32.86], [-2.19, -1.62, 32.87], [-0.99, -1.62, 30.46], [-3.48, -1.62, 30.54], [-5.97, -1.62, 30.54], [-4.73, -1.62, 28.24], [-7.22, -1.62, 28.24], [-2.23, -1.62, 28.24], [-0.99, -1.62, 25.99], [-3.48, -1.62, 25.98], [-5.96, -1.62, 25.98], [-4.72, -1.61, 23.74], [-7.23, -1.61, 23.76], [-2.22, -1.62, 23.7], [-4.67, -3.88, 21.44], [-3.45, -1.65, 21.48], [-6.01, -1.74, 21.62], [-4.72, -10.72, 32.69], [-7.26, -10.72, 32.86], [-9.67, -10.72, 32.87], [-8.46, -10.72, 30.46], [-10.95, -10.72, 30.54], [-5.97, -10.72, 30.54], [-4.73, -10.72, 28.24], [-7.22, -10.72, 28.24], [-9.7, -10.72, 28.24], [-8.47, -10.71, 25.96], [-10.95, -10.71, 25.97], [-5.97, -10.71, 25.96], [-4.75, -10.71, 23.76], [-7.24, -10.72, 23.64], [-9.73, -10.73, 23.58], [-0.96, -1.63, 21.52], [-3.47, -10.28, 20.43], [-5.87, -10.69, 21.45], [-8.46, -8.44, 32.69], [-3.52, -8.44, 32.86], [-5.93, -8.44, 32.87], [-4.72, -8.44, 30.46], [-7.21, -8.44, 30.54], [-9.71, -8.44, 30.54], [-8.46, -8.44, 28.24], [-3.49, -8.44, 28.24], [-5.96, -8.44, 28.24], [-4.73, -8.44, 25.97], [-7.22, -8.45, 25.96], [-9.71, -8.45, 25.96], [-8.47, -8.45, 23.71], [-3.51, -8.45, 23.68], [-5.99, -8.44, 23.66], [-8.45, -10.77, 21.33], [-7.25, -8.49, 21.36], [-9.73, -8.48, 21.5]], "relaxed_positions_A": [[-7.47, -4.26, 7.45], [-5.6, -5.69, 8.53], [-5.6, -2.84, 8.53], [-3.74, -1.42, 9.61], [-5.6, -4.26, 10.69], [-7.47, -5.69, 11.77], [-7.47, -2.84, 11.77], [-5.6, -1.42, 12.85], [-7.47, -4.26, 13.92], [-5.63, -5.7, 14.97], [-5.62, -2.83, 14.97], [-3.71, -1.44, 16.04], [-5.59, -4.27, 17.08], [-7.14, -5.67, 18.41], [-7.23, -2.89, 18.36], [-5.61, -0.87, 18.9], [-3.74, -4.26, 7.45], [-9.34, -5.69, 8.53], [-1.87, -2.84, 8.53], [-7.47, -1.42, 9.61], [-1.87, -4.26, 10.69], [-3.74, -5.69, 11.77], [-3.74, -2.84, 11.77], [-1.87, -1.42, 12.85], [-3.74, -4.26, 13.92], [-9.32, -5.68, 15.0], [-1.85, -2.86, 15.0], [-7.48, -1.46, 16.07], [-1.86, -4.28, 17.23], [-4.03, -5.69, 18.38], [-3.96, -2.92, 18.33], [-1.82, -1.74, 18.77], [-7.47, -9.95, 7.45], [-1.87, 0.0, 8.53], [-5.6, -8.53, 8.53], [-3.74, -7.11, 9.61], [-5.6, -9.95, 10.69], [-3.74, 0.0, 11.77], [-7.47, -8.53, 11.77], [-5.6, -7.11, 12.85], [-7.47, -9.95, 13.92], [-1.85, -0.0, 15.0], [-5.61, -8.51, 14.98], [-3.72, -7.08, 16.05], [-5.58, -9.82, 17.18], [-3.48, 0.02, 18.15], [-7.93, -8.74, 18.73], [-5.62, -7.72, 18.9], [-3.74, -9.95, 7.45], [-5.6, 0.0, 8.53], [-9.34, -8.53, 8.53], [-7.47, -7.11, 9.61], [-9.34, -9.95, 10.69], [-7.47, 0.0, 11.77], [-3.74, -8.53, 11.77], [-9.34, -7.11, 12.85], [-3.74, -9.95, 13.92], [-5.62, -0.02, 14.98], [-9.33, -8.53, 15.02], [-7.48, -7.09, 16.08], [-9.34, -10.11, 17.21], [-0.42, 0.23, 18.71], [-3.45, -8.53, 18.18], [-9.27, -6.73, 18.76], [-4.39, -6.54, 32.28], [-6.93, -6.54, 32.45], [-1.86, -6.54, 32.46], [-8.13, -6.54, 30.05], [-3.15, -6.54, 30.13], [-5.64, -6.54, 30.13], [-4.4, -6.54, 27.83], [-6.89, -6.54, 27.83], [-1.9, -6.54, 27.83], [-8.13, -6.54, 25.54], [-3.16, -6.54, 25.55], [-5.63, -6.54, 25.55], [-4.4, -6.55, 23.28], [-6.89, -6.53, 23.28], [-1.9, -6.54, 23.24], [-4.42, -8.81, 20.98], [-3.17, -6.53, 20.95], [-5.65, -6.42, 21.03], [-8.13, -4.27, 32.28], [-3.19, -4.27, 32.45], [-5.6, -4.26, 32.46], [-4.4, -4.27, 30.05], [-6.89, -4.27, 30.13], [-1.91, -4.27, 30.13], [-8.13, -4.27, 27.83], [-3.16, -4.27, 27.83], [-5.64, -4.27, 27.83], [-4.4, -4.27, 25.54], [-6.89, -4.27, 25.56], [-1.9, -4.27, 25.53], [-8.12, -4.27, 23.28], [-3.15, -4.27, 23.25], [-5.63, -4.27, 23.21], [-8.13, -6.56, 21.02], [-6.93, -4.26, 20.62], [-1.87, -4.27, 21.05], [-4.39, -1.99, 32.28], [-6.93, -1.99, 32.45], [-1.86, -1.99, 32.46], [-0.66, -1.99, 30.05], [-3.15, -1.99, 30.13], [-5.64, -1.99, 30.13], [-4.4, -1.99, 27.83], [-6.89, -1.99, 27.83], [-1.9, -1.99, 27.83], [-0.66, -1.99, 25.54], [-3.16, -1.99, 25.55], [-5.63, -1.99, 25.55], [-4.4, -1.99, 23.28], [-6.89, -2.0, 23.28], [-1.9, -1.99, 23.24], [-4.35, -4.27, 21.01], [-3.18, -2.0, 20.96], [-5.64, -2.11, 21.04], [-4.39, -11.09, 32.28], [-6.93, -11.09, 32.45], [-9.34, -11.09, 32.46], [-8.13, -11.09, 30.05], [-10.62, -11.09, 30.13], [-5.64, -11.09, 30.13], [-4.4, -11.09, 27.83], [-6.89, -11.09, 27.83], [-9.37, -11.09, 27.83], [-8.13, -11.09, 25.54], [-10.63, -11.09, 25.54], [-5.64, -11.09, 25.55], [-4.41, -11.08, 23.26], [-6.9, -11.09, 23.23], [-9.37, -11.09, 23.25], [-0.66, -1.97, 21.02], [-3.19, -11.05, 21.04], [-5.67, -11.06, 20.82], [-8.13, -8.82, 32.28], [-3.19, -8.82, 32.45], [-5.6, -8.81, 32.46], [-4.4, -8.81, 30.05], [-6.89, -8.82, 30.13], [-9.38, -8.81, 30.13], [-8.13, -8.82, 27.83], [-3.16, -8.82, 27.83], [-5.64, -8.82, 27.83], [-4.4, -8.82, 25.54], [-6.9, -8.82, 25.53], [-9.38, -8.82, 25.54], [-8.14, -8.82, 23.26], [-3.16, -8.81, 23.22], [-5.64, -8.81, 23.25], [-8.16, -11.1, 20.98], [-6.93, -8.86, 21.03], [-9.41, -8.85, 20.79]], "largest_force_eV_per_A": 0.055}, "run_times": ["structure search with the learned potential PET-MAD and D3 (154 atoms): 233 s on 16 vCPUs (AMD EPYC).", "r²SCAN+rVV10 relaxation of a slab in our DFT code, 4 runs (64 to 154 atoms): 116 to 2,466 s each on 16 vCPUs (AMD EPYC).", "r²SCAN+rVV10 single point of a slab in our DFT code (154 atoms): 1,216 s on 60 vCPUs (Intel Xeon).", "r²SCAN+rVV10 single point of a slab in our DFT code, 2 runs (64 to 90 atoms): 74 to 212 s each on 16 vCPUs (AMD EPYC)."]}